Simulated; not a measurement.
{"formula": "Ca3HfSi2O9", "space_group": "P2_1/c", "property": "large polarons", "method": {"name": "r²SCAN, by Fröhlich's model and Feynman's solution of it, from the band masses, the Born charges and the vibrations at Γ", "program": "dft", "known_error": "In our tests on six simple semiconductors and halides, the electrons' coupling lay within 20% of the value that follows from measurements in five (listed by Devreese, arXiv:cond-mat/0004497) and was half of it in CuCl (whose measured phonon we took from memory), and holes, edges of d or f bands and compounds of Pb, Bi or Po weren't tested."}, "notes": ["Spin–orbit coupling is left out. Where an edge is made of the levels of Hf, other than s levels, it can change that carrier's mass severalfold, and the other values change with the mass.", "Masses are in electron masses, at the polar phonons' energy from each band edge, and α is the Fröhlich coupling. The model leaves out short-range forces, which can trap a carrier whatever its α.", "Here k is in the reciprocal vectors of the cell that is given.", "The remaining notes are on the crystal's structure and ground state.", "The gap in r²SCAN is typically 20 to 30% too narrow, by our tests."], "values": {"electron_frohlich_coupling": 2.87, "electron_polaron_binding_meV": 189, "electron_polaron_mass_m_e": 1.2, "hole_frohlich_coupling": null, "hole_polaron_binding_meV": null, "hole_polaron_mass_m_e": null, "mean_longitudinal_polar_phonon_meV": 63}, "structure": {"cell": {"a": 7.362, "b": 10.143, "c": 10.417, "beta": 91.27}, "sites": [["Ca", "4e", 0.1184, 0.1695, 0.0868], ["Ca", "4e", 0.3641, 0.0789, 0.3885], ["Ca", "4e", 0.3728, 0.6954, 0.4007], ["Hf", "4e", 0.1216, 0.562, 0.1156], ["Si", "4e", 0.1681, 0.6233, 0.6828], ["Si", "4e", 0.4011, 0.1366, 0.8077], ["O", "4e", 0.0853, 0.0035, 0.2549], ["O", "4e", 0.0929, 0.112, 0.5113], ["O", "4e", 0.1054, 0.7346, 0.2393], ["O", "4e", 0.1441, 0.6131, 0.5302], ["O", "4e", 0.3034, 0.0016, 0.7619], ["O", "4e", 0.3402, 0.6088, 0.0161], ["O", "4e", 0.3558, 0.2328, 0.2235], ["O", "4e", 0.3794, 0.1691, 0.9574], ["O", "4e", 0.384, 0.607, 0.728]], "relaxed_in": "r²SCAN", "starting_structure": "a calculated one from the Materials Project"}, "ground_state": {"method": "r²SCAN", "program": "dft", "energy_above_hull_meV_per_atom": 0, "magnetic_order": "none"}, "notes_on_the_results": {"notes": ["ε∞ is 3.09 and ε₀ is 11.1, and 1/ε∞ − 1/ε₀, as a mean over directions, is 0.234. The longitudinal polar modes that screen most lie between 33 and 132 meV. One mean stands for them only roughly.", "Electrons, at Γ: the conductivity mass is 0.68, and α uses ⟨√m⟩² = 0.65. Summed over the polar modes, α is 2.87, and with a mean phonon of 63 meV the length √(ħ/2mω) is 9.7 Å. The polaron is bound by 189 meV, and its mass is 1.2.", "Holes, at a point near k = (0.5, 0.22, 0): the conductivity mass is 5.7, and α uses ⟨√m⟩² = 6.2. Summed over the polar modes, α is 8.92, and with a mean phonon of 63 meV the length √(ħ/2mω) is 3.1 Å. The polaron is bound by 714 meV, and its mass is 510. With the band's anisotropy, the coupling adds to the polaron's mass, to first order, as α = 11.44 would in a round band. By direction and band, the masses run from about 2.6 to 26 or more, so one mass stands for them only roughly. The polaron's binding and mass are unsure, since so strongly coupled a carrier may well trap itself and hop, which a large polaron's model doesn't describe. None of these numbers for the holes counts as a value, since in some directions their band turns back short of the energy at which its mass is fitted, so that the fitted masses jump from one direction to the next.", "Each band within 0.12 eV of an edge is calculated out to 0.4 Å⁻¹ from it, and interpolated smoothly between the calculated directions. The conductivity mass is from the carriers' mean squared speed in those bands, by Boltzmann's weights. Their kT is set to two fifths of the phonons' energy, so that a parabolic band's current would be carried at that energy.", "For the coupling and the range of masses, a band is taken as a parabola in each direction, which understates α and the polaron's mass where it flattens further out. Where it doesn't reach the phonons' energy, the parabola is fitted where it comes nearest to that, and is rough. In the coupling, a split-off band counts by its Boltzmann factor at 300 K, or is left out if it's over 0.04 eV away and flat in some direction. A polaron's mass is the conductivity mass times the factor that Feynman's whole solution gives for the ellipsoid that best fits its band."]}, "run_times": {"this_property": ["r²SCAN DFPT Γ-point phonons, permittivity and Born charges with their ground state (60 atoms, 12 k-points, further k-points of its own for the field's response): 7.9 min on 16 vCPUs (Intel Xeon).", "r²SCAN single point with band energies, 3 runs (60 atoms, 12 k-points): from 12 s (bands at 1 k-point) to 2.9 min (bands at 197 k-points) on 16 vCPUs (Intel Xeon), summing to 5.3 min.", "Together these used 3.5 vCPU-hours."]}}